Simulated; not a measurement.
{"formula": "Ba3SmIr2O9", "space_group": "P6_3/mmc", "property": "Mössbauer parameters", "of": {"nucleus": "193Ir"}, "method": {"name": "r²SCAN", "program": "our DFT code", "known_error": "These runs use our DFT code's usual PAW data, as the ground state did."}, "notes": ["The hyperfine field rests on the calculated magnetic order, leaves out its orbital and dipolar parts, which can be as large, and isn't given as a value. It has hardly been tested at this nucleus, and may be several times off.", "Spin–orbit coupling is left out, which can move the gradients at and beside Ir. In our tests it moved some heavy elements' by next to nothing, and Bi's in Bi₂Se₃ by over half.", "The gradients are those of the magnetic state, whose order, uneven filling of the orbitals or slight distortion can give a site a gradient or an asymmetry that the structure's symmetry forbids.", "The remaining notes are on the crystal's structure and ground state.", "Sm is calculated as trivalent, with its 4f electrons held in the core, so their moment and levels are left out. Its PAW file is pslibrary's, regenerated with an added f projector that was set by agreement with VASP.", "Without a U, r²SCAN can turn an insulating oxide or halide with moments into a metal.", "The ground state's values with spin–orbit coupling are our DFT code's without it, plus the changes that VASP finds in r²SCAN, since our DFT code can't add it with our PAW files that hold 4f electrons in the core.", "r²SCAN can give a metal moments that are too large, or that the real one lacks, and can choose the wrong order."], "caution": "The crystal's structure or ground state is in some doubt; see the notes after the results.", "values": {"sites": {"Ir": {"isomer_shift_mm_per_s": -0.32, "quadrupole_splitting_mm_per_s": 4.87, "Vzz_1e21_V_per_m2": 31.6, "asymmetry": 0, "Vzz_axis": "along c", "contact_hyperfine_field_T": null}}}, "structure": {"cell": {"a": 5.925, "c": 14.725}, "sites": [["Ba", "2b", 0, 0, 0.25], ["Ba", "4f", "1/3", "2/3", 0.0962], ["Sm", "2a", 0, 0, 0], ["Ir", "4f", "1/3", "2/3", 0.666], ["O", "6h", 0.5086, 0.0172, 0.25], ["O", "12k", 0.1783, 0.3566, 0.5898]], "relaxed_in": "r²SCAN", "starting_structure": "a calculated one from the Materials Project"}, "ground_state": {"method": "r²SCAN", "program": "our DFT code", "energy_above_hull_meV_per_atom": 0, "magnetic_order_without_4f_moments": "ferromagnetic", "kind_of_order_is_decided_in_this_method": false}, "notes_on_the_results": {"notes": ["The parameters are for atoms at rest. Velocities are for the γ ray of 73 keV. The splitting has the sign of eQVzz, for the ground level's tabulated quadrupole moment Q of +751 mb (Stone, IAEA, INDC(NDS)-0833, 2021).", "At Ir the calculation gives a contact hyperfine field of −11.9 T, counted as positive along the crystal's net spin moment.", "By Löwdin's projections in our DFT code, Ir's d orbitals hold 6.92 electrons, and dxy + dx²−y² − (dxz + dyz)/2 − dz² is +0.41, with z along the axis of Vzz. These counts move charge from anions to cations, so they compare only between sites with like neighbours, and to about 0.03 electron. A positive imbalance makes Vzz more positive, but uneven p orbitals, which aren't counted, often outweigh it.", "The isomer shift is against Ir metal, from the density at the nucleus by a straight line that is fitted to the measured shifts of 7 sites. So few sites make the known error itself unsure, and five of them are complex ions, which we calculated in salts of our own choice. Any hyperfine field from the 4f moments of Sm is left out.", "The remaining notes are on the crystal's structure and ground state.", "The magnetic order is undecided, since the lowest states are too close to rank with confidence."]}, "run_times": {"this_property": ["Our DFT code, r²SCAN single point with electric field gradients (30 atoms, 324 k-points, spin-polarised): 9.3 min on 4 vCPUs (Intel Xeon).", "Our DFT code, r²SCAN single point with electric field gradients on a coarser k-mesh as a check (30 atoms, 147 k-points, spin-polarised): 6.2 min on 4 vCPUs (Intel Xeon).", "Our DFT code, r²SCAN single point (30 atoms, 324 k-points, spin-polarised): 60 s on 16 vCPUs (AMD EPYC).", "Together these used 78 vCPU-minutes."]}}